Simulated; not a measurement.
{"formula": "C8H13NO3", "space_group": "P-1", "property": "Bader charges", "method": {"name": "r²SCAN+rVV10, with Bader's analysis of the density", "program": "our DFT code", "known_error": "In our tests on over 100 crystals, our DFT code's and VASP's mean charges of an element differed by 0.01 e in the median, and by about 0.3 e at most, in perchlorates, where our DFT code's match a calculation with all the electrons."}, "notes": ["Sites are numbered by element in the order of the structure's list, and are given only where an element's atoms differ by 0.05 e or more.", "A Bader charge is not an oxidation state: in a salt it's usually smaller, and in an alloy it also counts how the atoms share the space.", "Our own script averages the atoms' charges, and gives any maximum of the density on a bond between two like atoms of a non-metal or metalloid to those atoms.", "The remaining notes are on the crystal's structure and ground state.", "In a crystal of molecules, the gap in r²SCAN+rVV10 was typically 35 to 45% narrower than by G₀W₀ in our tests."], "structure": {"cell": {"a": 4.968, "b": 8.446, "c": 10.596, "alpha": 111.2, "beta": 101.44, "gamma": 93.61}, "sites": [["C", "2i", 0.0677, 0.4416, 0.3197], ["C", "2i", 0.1452, 0.3915, 0.181], ["C", "2i", 0.2954, 0.1811, 0.686], ["C", "2i", 0.3116, -0.0106, 0.6242], ["C", "2i", 0.315, 0.243, 0.8432], ["C", "2i", 0.4039, 0.9951, 0.1453], ["C", "2i", 0.4218, 0.0508, 0.302], ["C", "2i", 0.4356, 0.8095, 0.0855], ["H", "2i", 0.1018, 0.2101, 0.6349], ["H", "2i", 0.1548, 0.503, 0.1513], ["H", "2i", 0.1342, 0.9164, 0.6356], ["H", "2i", 0.1312, 0.1818, 0.8599], ["H", "2i", 0.2045, 0.5845, 0.513], ["H", "2i", 0.2118, 0.0205, 0.091], ["H", "2i", 0.2431, 0.9829, 0.3169], ["H", "2i", 0.3, 0.9468, 0.5127], ["H", "2i", 0.3538, 0.3554, 0.1933], ["H", "2i", 0.3205, 0.3817, 0.8908], ["H", "2i", 0.4082, 0.1879, 0.3471], ["H", "2i", 0.4645, 0.2525, 0.6671], ["H", "2i", 0.4217, 0.9298, 0.867], ["O", "2i", 0.0349, 0.7497, 0.9238], ["O", "2i", 0.1428, 0.6248, 0.6643], ["O", "2i", 0.2538, 0.5611, 0.4205], ["N", "2i", 0.2687, 0.689, 0.9832]], "relaxed_in": "r²SCAN+rVV10", "starting_structure": "a measured one from the Crystallography Open Database"}, "values": {"mean_charges_e": {"C": 0.36, "H": 0.08, "O": -1.09, "N": -0.71}, "charges_of_unlike_sites_e": {"C1": 1.67, "C2": 0.52, "C3": 0.02, "C4": 0.02, "C5": 0.0, "C6": -0.01, "C7": 0.03, "C8": 0.66, "H1": 0.0, "H2": 0.09, "H3": 0.0, "H4": 0.03, "H5": 0.66, "H6": 0.06, "H7": -0.01, "H8": 0.0, "H9": 0.11, "H10": 0.07, "H11": 0.0, "H12": 0.01, "H13": 0.05, "O1": -0.79, "O2": -1.25, "O3": -1.23}, "mean_basin_volumes_Å3": {"C": 7.7, "H": 5.9, "O": 15.5, "N": 14.7}}, "ground_state": {"method": "r²SCAN+rVV10", "program": "our DFT code", "energy_above_hull_meV_per_atom": 205, "magnetic_order": "none"}, "notes_on_the_results": {"notes": ["The remaining notes are on the crystal's structure and ground state.", "Its volume ends 6% smaller than in the measured structure from which it began. The calculation leaves out thermal and zero-point expansion."]}, "run_times": {"this_property": ["Our DFT code, r²SCAN+rVV10 single point with Bader charges (50 atoms, 112 k-points): 27 s on 16 vCPUs (AMD EPYC)."]}}